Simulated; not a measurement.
{"formula": "Ru5Ir3", "space_group": "Cmmm", "property": "Mössbauer parameters", "of": {"nucleus": "99Ru"}, "method": {"name": "r²SCAN", "program": "dft", "known_error": "In our tests its isomer shifts missed 11 measured ones by 0.06 mm/s on average, of a range of 1.9."}, "notes": ["The parameters are for atoms at rest. Velocities are for the γ ray of 89.4 keV. The coupling is eQVzz, for the excited level's tabulated quadrupole moment Q of +231 mb (Stone, IAEA, INDC(NDS)-0833, 2021). A site's number counts its element's sites in the structure's order.", "The isomer shift is against Ru metal, from the density at the nucleus by a straight line that is fitted to the measured shifts of 11 sites. Four of those are complex ions, which we calculated in salts of our own choice. We haven't compared this nucleus's calculated couplings with measured ones.", "Spin–orbit coupling is left out, which can move the gradients at and beside Ir. In our tests it moved some heavy elements' by next to nothing, and Bi's in Bi₂Se₃ by over half.", "Where the asymmetry is near 1, the signs and Vzz's axis say little."], "caution": "Some of these results are doubtful; see the notes after them.", "structure": {"cell": {"a": 7.606, "b": 7.619, "c": 3.802}, "sites": [["Ru", "2a", 0, 0, 0], ["Ru", "4e", 0.25, 0.25, 0], ["Ru", "4j", 0, 0.2484, 0.5], ["Ir", "2b", 0.5, 0, 0], ["Ir", "4h", 0.2489, 0, 0.5]], "relaxed_in": "r²SCAN", "starting_structure": "a calculated one from the Alexandria database"}, "values": {"sites": {"Ru1": {"isomer_shift_mm_per_s": -0.04, "quadrupole_coupling_mm_per_s": 0.08, "Vzz_1e21_V_per_m2": 0.99, "asymmetry": 0.75, "Vzz_axis": "along b"}, "Ru2": {"isomer_shift_mm_per_s": -0.08, "quadrupole_coupling_mm_per_s": 0.04, "Vzz_1e21_V_per_m2": 0.53, "asymmetry": 0.86, "Vzz_axis": "at 31° to its shortest bond (to Ru)"}, "Ru3": {"isomer_shift_mm_per_s": -0.08, "quadrupole_coupling_mm_per_s": 0.03}}, "mean_isomer_shift_mm_per_s": -0.07}, "ground_state": {"method": "r²SCAN", "program": "dft", "energy_above_hull_meV_per_atom": 51, "magnetic_order": "none"}, "notes_on_the_results": {"notes": ["At Ru2, a coarser mesh of k-points changes the quadrupole coupling by 0.01 mm/s.", "At Ru3, a coarser mesh of k-points changes the quadrupole coupling by 0.01 mm/s.", "At Ru3 the asymmetry is so near 1 that the quadrupole coupling and Vzz have no sign.", "So its gradient, in 10²¹ V/m², isn't given as a value: Vzz = ±0.45 and η = 0.99.", "By Löwdin's projections, Ru1's d orbitals hold 7.19 electrons, and dxy + dx²−y² − (dxz + dyz)/2 − dz² is −0.01, with z along the axis of Vzz; Ru2's d orbitals hold 7.20 electrons, and dxy + dx²−y² − (dxz + dyz)/2 − dz² is −0.01, with z along the axis of Vzz; Ru3's d orbitals hold 7.20 electrons, and dxy + dx²−y² − (dxz + dyz)/2 − dz² is −0.01, with z along the axis of Vzz. These counts move charge from anions to cations, so they compare only between sites with like neighbours, and to about 0.03 electron. A positive imbalance makes Vzz more positive, but uneven p orbitals, which aren't counted, often outweigh it."]}, "run_times": {"this_property": ["r²SCAN single point with electric field gradients, 2 runs (8 atoms): 12 s (1,728 k-points) and 19 s (3,564 k-points) on 16 vCPUs (AMD EPYC).", "r²SCAN single point (8 atoms, 800 k-points): 31 s on 4 vCPUs (Intel Xeon).", "Together these used 10 vCPU-minutes."]}}